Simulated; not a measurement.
{"formula": "PbN2Cl2", "space_group": "C2/m", "property": "electric field gradients and quadrupole couplings", "method": {"name": "r²SCAN+rVV10", "program": "dft", "known_error": "In our tests on 74 crystals, 83 quadrupole couplings of various elements lay typically 10% from the measured ones, and within 25% four times in five, though small ones can be far off."}, "notes": ["The gradients are for atoms at rest. Vzz is the tensor's principal value of largest size. A coupling is the size of eQVzz/h, for the isotope's tabulated quadrupole moment Q (Stone, IAEA, INDC(NDS)-0833, 2021).", "Spin–orbit coupling is left out, which can move the gradients at and beside Pb. In our tests it moved some heavy elements' by next to nothing, and Bi's in Bi₂Se₃ by over half.", "We haven't compared a gradient at Pb with measurement, so the known error doesn't cover it.", "The remaining notes are on the crystal's structure and ground state.", "Without spin–orbit coupling, the gap in r²SCAN+rVV10 of a halide of Tl or Pb is typically about 10% too narrow.", "With spin–orbit coupling a gap in r²SCAN+rVV10 is usually too narrow, so it needn't be nearer the real one than the gap without."], "structure": {"cell": {"a": 7.495, "b": 4.347, "c": 8.725, "beta": 99.26}, "sites": [["Pb", "2a", 0, 0, 0], ["N", "4i", 0.0468, 0, 0.458], ["Cl", "4i", 0.3658, 0, 0.1715]], "relaxed_in": "r²SCAN+rVV10", "starting_structure": "a calculated one from the Alexandria database"}, "values": {"sites": {"Pb": {"Vzz_1e21_V_per_m2": 10.9, "asymmetry": 0.02}, "N": {"Vzz_1e21_V_per_m2": -11.4, "asymmetry": 0.0, "isotope": "14N", "quadrupole_coupling_size_MHz": 5.64, "highest_NQR_line_MHz": 4.24}, "Cl": {"Vzz_1e21_V_per_m2": -2.44, "asymmetry": 0.06, "Vzz_axis": "at 59° to its shortest bond (to Pb)", "isotope": "35Cl", "quadrupole_coupling_size_MHz": 4.82, "highest_NQR_line_MHz": 2.41}}}, "ground_state": {"method": "r²SCAN+rVV10", "program": "dft", "energy_above_hull_meV_per_atom": 66, "magnetic_order": "none"}, "notes_on_the_results": {"notes": ["By Löwdin's projections, Cl's p orbital along the axis of Vzz holds 1.86 electrons, and the two across it 1.80 each on average. These counts move charge from anions to cations, so they compare only between sites with like neighbours, and to about 0.03 electron. In our tests an imbalance of under 0.2 electron followed the gradient poorly."]}, "run_times": {"this_property": ["r²SCAN+rVV10 single point with electric field gradients (5 atoms, 288 k-points): 15 s on 4 vCPUs (Intel Xeon).", "r²SCAN+rVV10 single point (5 atoms, 288 k-points): 10 s on 4 vCPUs (Intel Xeon).", "Together these used 1.7 vCPU-minutes."]}}